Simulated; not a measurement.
{"film": "amorphous Ga₂O₃", "defect": "one H in an oxygen vacancy", "method": "Plane-wave PAW DFT in VASP 6.6.1, with the potentials In_d, Ga_d_GW, Zn, O and H, at 450 eV, in a periodic amorphous cell of about 72 metal atoms, made self-consistent at the one k-point (¼, ¼, ¼). Each run begins with a rough one in PBEsol, which in a charged cell gives a BRMIX warning, as it starts from neutral atoms. Every run is a single point at a structure that r²SCAN relaxed in our DFT code, in a cell that a learned potential had quenched. A defect's structure is a minimum from a search about one site. It needn't be the lowest there, nor its charge the stable one. The cell has one defect for about 100 O, and a uniform background cancels any charge. Its O are matched to the perfect film's by the least movement, which also names any vacant site, and a distance from the defect is from the nearest of that site and its H. r²SCAN and LAK are meta-GGAs, and HSE06 is a screened hybrid. A shift is a core electron's binding energy, as XPS sees it, less its element's mean in the perfect cell. An initial-state shift has no hole, and is that of the depth of r²SCAN's 1s level, for the metals too. A shift with the hole comes from the cost in total energy of taking an electron from one atom's O 1s, In 3d, Ga 2p or Zn 2p shell and out of the cell, while the valence electrons relax, without spin, and the atoms and the other core electrons are held. That cost less the 1s level's depth is set against its mean over eight O, or two atoms of that metal, drawn at random from the perfect cell, and the difference is added to the initial-state shift. A defect's cell is aligned with the perfect one on the levels of the half of the atoms that lie furthest from the defect. The atoms described are any hydroxyl's O, the nearest metal to any H on metal and, where electrons are trapped, the nearby metal or pair of metals whose spheres gain most s electrons in r²SCAN. Beside an H, those must also match the metals that hold the electrons in our DFT code. If that leaves no O or no metal, the most changed one is added, which is that within 4 Å whose 1s level the defect moves most, up or down. In, Ga and Zn count as bonded to O within 2.65, 2.35 and 2.5 Å, and to H within 2.45, 2.2 and 2.25, and H to O within 1.3.", "film's_making": "The film is modelled by 8 cubic, periodic and stoichiometric cells of 180 atoms, with no surface and no hydrogen of their own. A learned potential cooled each from a melt, at 10 K/ps from 1,900 to 700 K, at no pressure. r²SCAN relaxed the cells to zero pressure, though a cube keeps a shear stress of about 1 GPa, and aged them: it put a vacancy (neutral, and +2) or a proton at each O, or a hydride beside each metal atom, relaxed, undid that and relaxed again, and kept any form that was over 0.04 eV lower with no O–O or metal–metal bond. A wider search can still find lower ones. A sputtered or ALD film isn't made so, and its structure may differ.", "known_errors": "An initial-state shift can have the wrong sign beside a defect: in our first 450 or so defects, r²SCAN's hole added 0.4 to 1.0 eV at a hydroxyl, and took 0.3 to 1.0 eV from a metal with trapped electrons, 0.2 ± 0.1 from a hydride's metal and 0.1 ± 0.2 from an O beside a vacancy. Beside a charged defect that was alone, with no free carriers, the shifts would be roughly 0.2 eV higher for each positive charge and lower for each negative one, which can be 100% of them, and that isn't added. The few drawn atoms leave the zero of the shifts with a hole unsure by about 0.04 eV, or 8% of a shift of 0.5 eV. In five defects' cells, a cutoff of 600 eV or four k-points moved r²SCAN's shifts by at most 0.01 eV, or 2% of their mean size. Between gases, such shifts were within about 5% of those of PySCF with all electrons, though each metal had only two or three gases. No larger cell was tried, and no second code has repeated a film.", "lab_check": "Against hydroxyls' measured O 1s shifts in eight crystalline hydroxides and oxyhydroxides, r²SCAN's were 14% (0.16 eV) off on average, mostly too small, which passes our bar of 25%. LAK's and HSE06's were 12% off. In amorphous InGaZnO₄, ZnGa₂O₄ and ZnAl₂O₄, seven separations of O 1s from a metal's line, less the same in that metal's own oxide, were 92% (0.23 eV) off in r²SCAN, which misses that bar, though the sources themselves scatter by 0.1 to 0.3 eV. The shifts of metal–metal bonds in GaSe and InSe had the right sign and were 33% too small, but are too few for a test. No shift at a vacancy or a hydride was checked.", "series": "XPS shifts: single H atoms in oxygen vacancies in amorphous Ga₂O₃", "cell": {"name": "cell 2, site 114", "atoms_with_no_defect": "Ga72 O108", "side_Å": 12.88, "film's_density_g/cm³": 5.26}, "charge": "+1", "hydrogen_is": "H on metal", "metals_about_the_vacant_site_in_the_perfect_film": "Ga4", "atoms_within_4_Å_of_the_defect_or_described_below,_by_their_numbers_in_this_cell,_xyz_in_Å": "the vacant site: 0.26 0.08 -0.10; H 179: 0.00 0.00 0.00; Ga 69: -1.53 -0.32 -0.09; Ga 34: 1.49 -1.53 -0.77; Ga 15: 0.89 1.67 -1.54; O 112: 1.16 -0.12 -2.14; Ga 30: 1.87 0.96 1.29; O 120: 1.14 2.28 0.25; O 122: 2.63 -0.38 0.19; O 141: -0.13 -2.43 -1.06; O 116: -1.82 -1.89 0.84; O 125: -2.40 0.79 1.12; O 135: 1.04 -0.08 2.56; O 136: -2.54 0.10 -1.58; O 76: -0.67 2.46 -1.80; O 110: 1.50 -2.68 0.97; Ga 31: -0.37 -3.12 0.73; Ga 50: -1.57 1.61 2.65; Ga 56: 0.37 -0.92 -3.63; Ga 63: -2.19 1.81 -2.46; O 108: -1.37 3.16 1.49; Ga 70: -2.16 -1.66 2.67; Ga 43: 1.55 -1.87 2.95; O 165: 2.84 -2.31 -1.82; O 83: -0.50 -2.64 2.86", "atoms": [{"line": "O 1s of atom 120", "is": "the most changed O within 4 Å", "neighbours_(and_how_many_O_each_metal_has)": "Ga at 1.83 Å (4 O), Ga at 1.90 Å (4 O), Ga at 2.06 Å (5 O)", "from_the_defect_Å": 2.39, "in_the_perfect_film": "Ga at 1.87 Å (5 O), Ga at 1.96 Å (5 O), Ga at 1.97 Å (5 O)", "moved_from_there_Å": 0.22, "initial-state_shift_in_r²SCAN_eV": 0.48, "of_which_the_change_from_the_perfect_film_eV": 0.64, "shift_with_the_hole_eV": {"r²SCAN": 0.38, "LAK": 0.38, "HSE06": 0.38}}, {"line": "Ga 2p of atom 69", "is": "the nearest metal to an H on metal", "neighbours": "O at 1.85, 1.85 and 1.86 Å; H at 1.57 Å; nearest metal Ga at 3.06 Å", "from_the_defect_Å": 1.57, "in_the_perfect_film": "O at 1.83, 1.84, 1.84 and 1.85 Å; nearest metal Ga at 3.05 Å", "moved_from_there_Å": 0.03, "initial-state_shift_in_r²SCAN_eV": 0.17, "of_which_the_change_from_the_perfect_film_eV": 0.14, "shift_with_the_hole_eV": {"r²SCAN": -0.01, "LAK": -0.02, "HSE06": -0.01}}], "other_atoms_within_4_Å": {"columns": "the atom (and its neighbours), its distance from the defect in Å, its initial-state shift in r²SCAN, and the change in that from the perfect film, in eV", "rows": ["Ga 34 (5 O, was 6 O) 2.13 0.53 0.50", "Ga 15 (4 O, was 5 O) 2.23 0.20 0.30", "O 112 (Ga3) 2.24 0.78 0.48", "Ga 30 (4 O, was 5 O) 2.30 0.41 0.35", "O 122 (Ga3) 2.43 0.59 0.59", "O 141 (Ga3) 2.65 0.18 0.20", "O 116 (Ga3) 2.76 0.25 -0.06", "O 125 (Ga3) 2.77 0.04 -0.02", "O 135 (Ga3) 2.77 0.31 0.27", "O 136 (Ga3) 2.99 0.41 0.00", "O 76 (Ga2) 3.07 -0.90 0.17", "O 110 (Ga4) 3.21 0.50 0.19", "Ga 31 (5 O) 3.22 0.31 0.08", "Ga 50 (5 O) 3.47 0.11 0.01", "Ga 56 (4 O) 3.67 0.37 0.19", "Ga 63 (4 O) 3.76 -0.23 0.04", "O 108 (Ga3) 3.76 -0.30 0.07", "Ga 70 (4 O) 3.82 0.23 0.03", "Ga 43 (6 O) 3.82 0.49 0.18", "O 165 (Ga3) 3.91 0.85 0.33", "O 83 (Ga4) 3.92 0.69 0.15"]}, "initial-state_shifts_in_r²SCAN_of_the_cell's_107_O": {"mean_change_from_the_perfect_film_of_the_13_within_4_Å_eV": 0.23, "greatest_eV": {"here": 0.95, "at_the_same_sites_in_the_perfect_film": 0.86}, "number_over_+0.8_eV": {"here": 6, "at_the_same_sites_in_the_perfect_film": 2}}, "rough_addition_to_the_shifts_beside_the_defect_if_it_were_alone,_with_no_background_or_free_carriers,_as_a_point_charge_in_the_film's_calculated_static_permittivity_eV": 0.23, "mean_seconds_for_one_hole_on_16_vCPUs,_with_the_last_two_starting_from_r²SCAN's_orbitals": {"the start in PBEsol": 234, "r²SCAN": 308, "LAK": 259, "HSE06": 2082}, "run_times": ["r²SCAN ground state, with core levels and field gradients, in VASP, 2 runs (180 atoms): 567 to 594 s each on 16 vCPUs (AMD EPYC, Intel Xeon).", "single points with a core hole in r²SCAN, then LAK, then HSE06, in VASP, 2 runs (180 atoms): 2,717 to 3,052 s each on 16 vCPUs (AMD EPYC, Intel Xeon).", "LAK ground state, with core levels and field gradients, in VASP (180 atoms): 611 s on 16 vCPUs (Intel Xeon).", "HSE06 ground state, with core levels and field gradients, in VASP (180 atoms): 2,012 s on 16 vCPUs (Intel Xeon)."]}